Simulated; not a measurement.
{"formula": "Cu3Sn", "space_group": "Cmcm", "property": "relaxed structure and ground state", "method": {"name": "r²SCAN+rVV10", "program": "dft", "spin_orbit_shift_from": {"band gap": "r²SCAN+rVV10+SOC", "formation energy": "r²SCAN+rVV10+SOC"}, "in_general": "The crystal is relaxed with density functional theory in a plane-wave PAW code, using r²SCAN+rVV10, with spin. That is r²SCAN, a meta-GGA functional, with the nonlocal rVV10 term for dispersion forces. DFT starts from a learned potential's guess (PET-MAD or PET-OMat) where that lies near the starting structure, and from the starting structure too where the guess goes far. A few collinear magnetic orders are tried wherever a moment survives, and the relaxation keeps the starting symmetry unless such an order lowers it. All this is at 0 K, for perfectly ordered crystals, without zero-point energy, spin–orbit coupling or a Hubbard U."}, "values": {"volume_Å3_per_atom": 13.83, "density_g_per_cm3": 9.29, "formation_energy_eV_per_atom": 0.01, "cohesive_energy_eV_per_atom": 3.96, "band_gap_eV": 0.0, "formation_energy_with_spin_orbit_eV_per_atom": 0.011, "band_gap_with_spin_orbit_eV": 0.0, "magnetic_order": "none"}, "structure": {"cell": {"a": 5.455, "b": 47.595, "c": 4.261}, "sites": [["Cu", "4c", 0, 0.0303, 0.25], ["Cu", "4c", 0, 0.1295, 0.25], ["Cu", "4c", 0, 0.2297, 0.25], ["Cu", "4c", 0, 0.33, 0.25], ["Cu", "4c", 0, 0.4306, 0.25], ["Cu", "8g", 0.2372, 0.9843, 0.25], ["Cu", "8g", 0.2445, 0.5843, 0.25], ["Cu", "8g", 0.2464, 0.6844, 0.25], ["Cu", "8g", 0.2469, 0.7845, 0.25], ["Cu", "8g", 0.2488, 0.8844, 0.25], ["Sn", "4c", 0, 0.534, 0.25], ["Sn", "4c", 0, 0.6344, 0.25], ["Sn", "4c", 0, 0.7344, 0.25], ["Sn", "4c", 0, 0.8343, 0.25], ["Sn", "4c", 0, 0.9336, 0.25]], "relaxed_in": "r²SCAN+rVV10", "starting_structure": "a measured one from the Crystallography Open Database", "before_relaxation": {"space_group": "Cmcm", "cell": {"a": 5.52, "b": 47.79, "c": 4.333}, "sites": [["Cu", "4c", 0, 0.0309, 0.25], ["Cu", "4c", 0, 0.1304, 0.25], ["Cu", "4c", 0, 0.2308, 0.25], ["Cu", "4c", 0, 0.3308, 0.25], ["Cu", "4c", 0, 0.4314, 0.25], ["Cu", "8g", 0.2385, 0.984, 0.25], ["Cu", "8g", 0.2466, 0.5841, 0.25], ["Cu", "8g", 0.2474, 0.6843, 0.25], ["Cu", "8g", 0.248, 0.784, 0.25], ["Cu", "8g", 0.2489, 0.8838, 0.25], ["Sn", "4c", 0, 0.5338, 0.25], ["Sn", "4c", 0, 0.6338, 0.25], ["Sn", "4c", 0, 0.7339, 0.25], ["Sn", "4c", 0, 0.8337, 0.25], ["Sn", "4c", 0, 0.9332, 0.25]]}}, "measured": ["Measured at 293 K: a = 5.520 Å, b = 47.790 Å and c = 4.333 Å (Müller and Lidin, Acta Crystallographica B, 2014; COD 2310774). The relaxed volume is 3.2% smaller. In the measured cell, the relaxed fractional coordinates put every atom within 0.06 Å of its measured place."], "notes_on_the_results": {"notes": ["Relaxed Cu₃Sn: space group Cmcm, 40 atoms in the primitive cell, 13.83 Å³ per atom, 9.29 g/cm³", "Neighbours: Cu1, Cu3 and Cu4 have 8 Cu (6 at 2.54 to 2.61 and 2 at 2.92 to 2.95 Å) and 4 Sn at 2.72 to 2.74 Å [anticuboctahedron]. Cu2 and Cu5 have 8 Cu (6 at 2.56 to 2.61 and 2 at 2.93 to 2.96 Å) and 4 Sn at 2.72 to 2.74 Å [anticuboctahedron]. Cu6, Cu7, Cu8, Cu9 and Cu10 have 8 Cu at 2.54 to 2.96 Å and 4 Sn at 2.68 to 2.76 Å [anticuboctahedron]. Sn1, Sn2, Sn3, Sn4 and Sn5 have 12 Cu at 2.68 to 2.76 Å [anticuboctahedron]. The shortest Sn–Sn distance is 3.77 Å.", "Formation energy: 0.010 eV per atom, from fcc Cu (space group Fm-3m) and grey Sn (space group Fd-3m).", "Magnetism: no moments. No lower state came from starting with parallel spins.", "Band gap (r²SCAN+rVV10): none, so it is a metal. The density of states at the Fermi level, averaged over about 0.1 eV, is 0.25 per eV per atom.", "In r²SCAN+rVV10 it is a metal with spin–orbit coupling and without it. The coupling hardly changes the density of states at the Fermi level.", "In r²SCAN+rVV10 the coupling raises the formation energy by 0.001 eV per atom, to 0.011."]}, "run_times": {"this_calculation": ["The learned potential PET-MAD, first guess at the structure, which DFT may not use (40 atoms): 15 s on 4 vCPUs (Intel Xeon).", "r²SCAN+rVV10 single point, 5 runs (40 atoms): from 37 s (56 k-points, spin-polarised, light settings) to 90 s (196 k-points) on 16 vCPUs, summing to 4.3 min.", "r²SCAN+rVV10 relaxation, 2 runs (40 atoms): 64 s (70 k-points, 5 steps) and 1.8 min (196 k-points, 4 steps) on 16 vCPUs (Intel Xeon).", "r²SCAN+rVV10 single point with band energies (40 atoms, 84 k-points, bands at 95 k-points): 87 s on 16 vCPUs (AMD EPYC).", "r²SCAN+rVV10 single point with density of states (40 atoms, 49 k-points, 392-point k-mesh for the density of states): 57 s on 16 vCPUs (Intel Xeon).", "r²SCAN+rVV10+SOC single point with density of states (40 atoms, 49 k-points, 392-point k-mesh for the density of states): 4.2 min on 16 vCPUs (AMD EPYC).", "Together these used 3.7 vCPU-hours."]}}